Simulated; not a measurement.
{"material": "amorphous Fe₈₇Zr₁₃", "nominal_atomic_percent": {"Fe": 87.0, "Zr": 13.0}, "how_its_cells_were_made": "The learned potential PET-OMat-S 1.0 cooled 4 melts of about 100 atoms (starting temperature 1500 to 1900 K) at 12 to 15 K/ps, with its pressure corrected to DFT's, to 45% of their starting temperature, and then to 300 K in a few ps. VASP, in r²SCAN at one k-point, with collinear spin from a ferromagnetic start, then relaxed each glass's atoms and volume at 0 K. So fast a quench leaves more disorder than a real glass has, and the composition may really crystallise or unmix.", "cell": "Number 4 of 4. One cell's values scatter about the glass's.", "atoms_in_the_cell": {"Fe": 87, "Zr": 13}, "structure": {"method": "A learned potential's quench, relaxed in r²SCAN by VASP.", "cubic_cell_side_angstrom": 11.031, "positions_angstrom": {"Fe": [[8.84, 0.08, 5.68], [2.03, 10.26, 6.72], [6.8, 9.29, 8.65], [0.85, 3.03, 3.28], [6.37, 0.46, 7.15], [7.69, 8.99, 6.43], [10.31, 4.43, 2.12], [5.75, 5.83, 3.44], [9.29, 4.57, 5.11], [7.83, 2.27, 5.89], [7.57, 6.5, 5.08], [5.93, 3.54, 2.44], [11.03, 7.95, 10.46], [5.68, 7.99, 4.78], [1.94, 4.94, 2.07], [2.53, 4.83, 6.44], [10.1, 5.88, 9.25], [4.13, 0.49, 0.1], [7.94, 3.67, 0.95], [9.85, 7.29, 5.74], [2.67, 2.34, 6.9], [8.08, 10.02, 1.58], [6.28, 10.45, 4.99], [7.76, 4.59, 9.64], [8.01, 0.45, 3.54], [0.15, 5.55, 7.02], [1.92, 10.3, 10.66], [6.79, 2.62, 8.26], [2.13, 1.35, 4.72], [8.39, 8.98, 4.07], [10.9, 1.4, 9.85], [1.0, 9.23, 1.72], [0.09, 10.2, 8.84], [8.74, 0.36, 8.1], [9.96, 3.74, 10.56], [0.17, 1.07, 6.99], [7.12, 4.69, 7.02], [2.24, 7.72, 2.99], [3.5, 2.79, 1.57], [8.56, 6.48, 7.57], [9.48, 6.62, 3.39], [2.92, 4.6, 10.78], [6.3, 0.57, 9.65], [8.45, 8.17, 10.72], [0.62, 5.46, 10.96], [7.32, 7.59, 2.38], [4.3, 10.34, 8.96], [3.55, 6.34, 4.2], [9.16, 6.04, 0.64], [4.77, 6.16, 10.54], [0.6, 10.63, 4.76], [1.0, 3.1, 0.68], [0.67, 3.29, 5.82], [5.25, 2.93, 6.45], [0.36, 7.78, 7.9], [9.68, 8.37, 1.71], [6.69, 4.06, 4.72], [2.29, 8.9, 8.79], [6.02, 1.72, 4.34], [10.96, 8.44, 3.8], [6.87, 6.8, 9.45], [6.14, 7.17, 7.14], [5.93, 9.73, 2.81], [4.19, 0.86, 3.08], [1.99, 6.27, 8.94], [8.38, 10.63, 10.33], [4.69, 7.63, 2.27], [10.35, 9.59, 6.51], [4.23, 5.22, 1.72], [4.58, 7.85, 8.94], [8.23, 2.8, 3.34], [3.55, 9.77, 1.67], [1.2, 8.16, 5.64], [8.22, 2.06, 10.11], [9.2, 8.69, 8.49], [6.58, 5.81, 0.9], [4.2, 0.74, 5.94], [0.34, 6.78, 1.84], [4.41, 1.72, 8.5], [5.02, 9.41, 6.83], [7.92, 5.11, 2.84], [2.11, 0.64, 8.61], [10.23, 1.76, 4.53], [10.14, 10.56, 2.94], [2.74, 2.15, 10.33], [5.1, 5.49, 5.78], [10.48, 10.28, 0.27]], "Zr": [[3.43, 9.62, 4.35], [3.35, 7.35, 6.69], [2.64, 7.46, 0.29], [1.67, 0.73, 1.97], [0.84, 5.67, 4.4], [5.81, 9.0, 0.12], [5.47, 3.31, 10.72], [3.66, 3.57, 4.22], [6.5, 1.08, 1.42], [9.45, 3.28, 7.76], [9.68, 1.65, 1.4], [4.5, 4.78, 8.29], [1.23, 3.65, 8.78]]}}, "density": {"method": "The volume that VASP's r²SCAN gave after the learned potential's quench.", "known_error": "Against 31 measured amorphous metals it was 3% high on average, and its root-mean-square error in a change was 9%.", "g_per_cm3": 7.48}}